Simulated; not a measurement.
{"formula": "NiPdCu2", "space_group": "Pmmn", "property": "altermagnetism and spin splitting", "method": {"name": "r²SCAN", "program": "dft", "known_error": "Its classing of a given order agreed with a second analysis for all 137 antiferromagnets in our tests, so it is as sure as the calculated order and structure."}, "notes": ["The remaining notes are on the crystal's structure and ground state.", "r²SCAN can give a metal moments that are too large, or that the real one lacks, and can choose the wrong order."], "caution": "The crystal's structure or ground state is in some doubt; see the notes after the results.", "structure": {"origin_choice": 2, "cell": {"a": 4.235, "b": 5.151, "c": 4.471}, "sites": [["Ni", "2a", 0.25, 0.25, 0.1746], ["Pd", "2b", 0.25, 0.75, 0.1563], ["Cu", "4e", 0.25, 0.0019, 0.6595]], "relaxed_in": "r²SCAN", "starting_structure": "a calculated one from the Open Quantum Materials Database"}, "values": {"is_altermagnet": false, "largest_spin_moment_within_a_sphere_μB": 0.65}, "ground_state": {"method": "r²SCAN", "program": "dft", "energy_above_hull_meV_per_atom": 93, "magnetic_order": "antiferromagnetic", "kind_of_order_is_decided_in_this_method": false}, "notes_on_the_results": {"notes": ["In the calculated order, spins are opposed in half of the Ni–Ni pairs at 3.68 Å and in none at 4.24 Å. The real crystal's pattern can be another.", "It isn't an altermagnet, since a translation takes one spin's atoms to the other's, which makes the two spins' bands the same at every k-point. None of the orders that were searched is one.", "The remaining notes are on the crystal's structure and ground state.", "The magnetic order is undecided, since the lowest states are too close to rank with confidence.", "In its magnetic order, a distortion strains the crystal by up to 0.4% and shifts atoms by up to 0.03 Å, which is averaged out in the structure that is given."]}}